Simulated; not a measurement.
{"film": "amorphous In–Zn oxide (In:Zn = 1:3)", "defect": "one added H", "method": "Plane-wave PAW DFT in VASP 6.6.1, with the potentials In_d, Ga_d_GW, Zn, O and H, at 450 eV, in a periodic amorphous cell of about 72 metal atoms, made self-consistent at the one k-point (¼, ¼, ¼). Each run begins with a rough one in PBEsol, which in a charged cell gives a BRMIX warning, as it starts from neutral atoms. Every run is a single point at a structure that r²SCAN relaxed in our DFT code, in a cell that a learned potential had quenched. A defect's structure is a minimum from a search about one site. It needn't be the lowest there, nor its charge the stable one. The cell has one defect for about 100 O, and a uniform background cancels any charge. Its O are matched to the perfect film's by the least movement, which also names any vacant site, and a distance from the defect is from the nearest of that site and its H. r²SCAN and LAK are meta-GGAs, and HSE06 is a screened hybrid. A quadrupole coupling, as NMR sees it, is C_Q = eQV_zz/h, where V_zz is the largest principal value in size of the electric field gradient at the nucleus, with the atoms at rest and no spin. η is that tensor's asymmetry, from 0 to 1, and near 1 the sign of C_Q means little. Q is 2.85783 for ²H, −25.58 for ¹⁷O, 772 for ¹¹⁵In, 107 for ⁷¹Ga and 122 for ⁶⁷Zn, in mb (Pyykkö, Mol. Phys. 116, 1328, 2018), the last good to 8%. The cores are frozen, so their polarisation is left out. The atoms described are any H, any hydroxyl's O, the nearest metal to any H on metal and, where electrons are trapped, the nearby metal or pair of metals whose spheres gain most s electrons in r²SCAN. Beside an H, those must also match the metals that hold the electrons in our DFT code. If that leaves no O or no metal, the most changed one is added, which is that within 4 Å whose 1s level the defect moves most, up or down. In, Ga and Zn count as bonded to O within 2.65, 2.35 and 2.5 Å, and to H within 2.45, 2.2 and 2.25, and H to O within 1.3.", "film's_making": "The film is modelled by 7 cubic, periodic and stoichiometric cells of 153 atoms, with no surface and no hydrogen of their own. A learned potential cooled each from a melt, at 30 K/ps from 1,900 to 700 K, at no pressure. Most compositions were cooled more slowly, but those like this one then tend to crystallise. 3 more of this film's cells were dropped for beginning to crystallise. r²SCAN relaxed the cells to zero pressure, though a cube keeps a shear stress of about 1 GPa, and aged them: it put a vacancy (neutral, and +2) or a proton at each O, or a hydride beside each metal atom, relaxed, undid that and relaxed again, and kept any form that was over 0.04 eV lower with no O–O or metal–metal bond. A wider search can still find lower ones. A sputtered or ALD film isn't made so, and its structure may differ.", "known_errors": "Against PySCF's r²SCAN with all electrons in 11 small molecules, the gradients at In, Ga and Zn were on average 10 to 12% too small with the usual potentials, and 2 to 4% with semicore ones, which free the next s and p shells. With either they were about 4% too small at O, and 3% too large at H. In four cells of amorphous InGaZnO₄, semicore potentials raised In's by 10%, Ga's by 9% and Zn's by 4%. No value here is corrected for that. In five defects' cells with the usual potentials, a cutoff of 600 eV or four k-points moved an element's in r²SCAN by under 1% on average. No larger cell was tried, and no second code has repeated a film.", "lab_check": "Against seven measured couplings of Zn, Ga and O in crystalline oxides and hydroxides, r²SCAN's median miss was 20%, which misses our bar of 15%, LAK's 20% and HSE06's 18%. r²SCAN's were 20 to 26% too small at three Ga, 43% at the one Zn, and up to 17% too large at three O. With semicore potentials, which we tried afterwards, its median miss was 18%. We found none at In or H, or in a film.", "series": "Quadrupole couplings: added H atoms in amorphous In–Zn oxide (In:Zn = 1:3)", "cell": {"name": "cell 7, site 131", "atoms_with_no_defect": "In18 Zn54 O81", "side_Å": 12.42, "film's_density_g/cm³": 6.03}, "charge": "−1", "hydrogen_is": "a hydroxyl", "atoms_within_4_Å_of_the_defect_or_described_below,_by_their_numbers_in_this_cell,_xyz_in_Å": "H 153: 0.00 0.00 0.00; O 103: -0.71 0.44 0.53; O 138: 1.30 0.09 -1.18; Zn 51: -0.65 1.92 -1.03; Zn 53: 0.29 0.33 2.38; Zn 42: -2.27 -0.88 0.42; Zn 50: -0.09 -0.63 -2.40; Zn 40: 1.97 -1.54 -0.11; O 131: 1.21 -1.33 1.77; O 101: -1.59 -1.49 -1.53; In 6: 2.32 1.51 0.24; O 118: -0.92 1.14 -2.81; O 107: 0.93 2.99 -0.57; O 115: 1.70 1.67 2.22; O 73: -1.53 -2.72 0.98; O 81: 3.35 -0.24 0.74; Zn 58: -0.92 -3.23 -0.81; O 132: 1.02 -3.31 -0.66; In 7: -2.29 2.34 1.42; Zn 44: 2.35 0.97 -2.65; O 152: -2.36 2.80 -0.62; In 13: 0.15 -3.03 2.30; O 79: -3.94 0.09 -0.31; O 96: -3.18 -0.73 2.27", "about_this_form": ["In r²SCAN this form's highest filled level lies over the conduction edge or within 0.3 eV of it, so in a larger cell the band may take its electrons.", "Its H is bonded as at charge +1, and metals nearby trap the two further electrons. Except in Ga-rich films with no In, such forms nearly always lie over their site's form at +1 in HSE06, even with the Fermi level at the conduction edge."], "nuclei": [{"nucleus": "²H of atom 153", "is": "a hydroxyl's H", "neighbours_(and_how_many_O_each_metal_has)": "nearest O at 0.988 and 1.76 Å; its O has Zn at 2.04 Å (5 O), Zn at 2.10 Å (4 O), Zn at 2.15 Å (4 O), In at 2.63 Å (4 O)", "C_Q_MHz": {"r²SCAN": 0.233, "LAK": 0.231, "HSE06": 0.236}, "η": {"r²SCAN": 0.03, "LAK": 0.04, "HSE06": 0.03}}, {"nucleus": "¹⁷O of atom 103", "is": "a hydroxyl's O", "neighbours_(and_how_many_O_each_metal_has)": "Zn at 2.04 Å (5 O), Zn at 2.10 Å (4 O), Zn at 2.15 Å (4 O), In at 2.63 Å (4 O); H at 0.988 Å", "from_the_defect_Å": 0.99, "in_the_perfect_film": "Zn at 2.00 Å (4 O), Zn at 2.04 Å (5 O), Zn at 2.08 Å (5 O), In at 2.08 Å (4 O)", "moved_from_there_Å": 0.61, "in_the_perfect_film_in_r²SCAN": {"C_Q_MHz": -1.75, "η": 0.96}, "C_Q_MHz": {"r²SCAN": -4.82, "LAK": -5.13, "HSE06": -4.8}, "η": {"r²SCAN": 0.23, "LAK": 0.21, "HSE06": 0.24}}, {"nucleus": "¹¹⁵In of atom 7", "is": "a metal with a share of the trapped electrons", "neighbours": "O at 2.09, 2.13, 2.16 and 2.63 Å; nearest metal Zn at 2.65 Å", "from_the_defect_Å": 3.57, "in_the_perfect_film": "O at 2.04, 2.05, 2.06 and 2.08 Å; nearest metal Zn at 2.86 Å", "moved_from_there_Å": 0.27, "s_electrons_gained_in_r²SCAN": 0.15, "in_the_perfect_film_in_r²SCAN": {"C_Q_MHz": -182, "η": 0.73}, "C_Q_MHz": {"r²SCAN": -156, "LAK": -167, "HSE06": -161}, "η": {"r²SCAN": 0.77, "LAK": 0.66, "HSE06": 0.66}}], "other_atoms_within_4_Å": {"columns": "the atom (and its neighbours), its distance from the defect in Å, C_Q in MHz in the perfect film in r²SCAN, the same here in r²SCAN, LAK and HSE06, and η here in r²SCAN", "rows": ["O 138 (InZn3, was InZn4) 1.76 1.99 3.23 3.11 3.35 0.20", "Zn 51 (4 O, was 5 O) 2.27 11.5 21.2 21.5 21.3 0.42", "Zn 53 (4 O) 2.42 -6.6 17.2 17.5 17.3 0.78", "Zn 42 (5 O) 2.46 11.5 13.1 13.5 13.1 0.15", "Zn 50 (4 O) 2.48 17.3 18.1 18.5 18.5 0.15", "Zn 40 (5 O) 2.50 17.3 19.3 19.6 19.4 0.35", "O 131 (InZn3) 2.52 1.32 1.75 1.66 1.85 0.77", "O 101 (Zn4) 2.66 1.81 1.96 1.87 1.99 0.15", "In 6 (5 O) 2.78 351 352 349 373 0.26", "O 118 (InZn3) 3.17 3.44 3.30 3.12 3.43 0.49", "O 107 (In2Zn2) 3.18 1.75 1.99 1.86 2.10 0.83", "O 115 (InZn2, was InZn3) 3.26 4.27 4.43 4.22 4.66 0.51", "O 73 (In2Zn2) 3.27 1.76 2.21 1.99 2.38 0.44", "O 81 (InZn3) 3.44 -3.84 -3.78 -3.62 -3.92 0.49", "Zn 58 (4 O) 3.45 17.0 17.5 17.9 17.8 0.36", "O 132 (Zn4) 3.52 1.91 1.61 1.51 1.68 0.55", "Zn 44 (4 O) 3.67 16.9 17.7 18.1 18.0 0.42", "O 152 (InZn3) 3.72 2.59 2.81 2.63 2.84 0.52", "In 13 (5 O) 3.81 178 173 173 180 0.12", "O 79 (InZn3) 3.96 -2.61 -2.51 -2.44 -2.56 0.36", "O 96 (InZn3, was InZn2) 3.98 -2.30 2.05 1.97 2.21 0.99"]}, "run_times": ["r²SCAN ground state, with core levels and field gradients, in VASP, 2 runs (153 to 154 atoms): 355 to 391 s each on 16 vCPUs (AMD EPYC, Intel Xeon).", "LAK ground state, with core levels and field gradients, in VASP (154 atoms): 873 s on 16 vCPUs (Intel Xeon).", "HSE06 ground state, with core levels and field gradients, in VASP (154 atoms): 2,522 s on 16 vCPUs (AMD EPYC)."]}